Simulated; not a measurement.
{"series": "Binding of F⁻, to give M(IV) with 4 × fluoride, at a net charge of 0", "what_changes": "the element M", "about": "These values are gathered from the members' own records, and the series may have further members that aren't given here. A pair of members is compared in the methods that have both. The methods disagree on it if two put it in opposite orders, each by more than any stated margin, and it's otherwise too close to tell if one is within that margin. Signs are counted likewise. A percentage is null where the mean size is within the margin. Agreement between methods doesn't show that they're right.", "quantities": [{"quantity": "log₁₀ K of binding, with 12 outer waters", "methods_and_checks": ["Single points in def2-TZVPD and SMD water, with any CCSD(T) in a local approximation (DLPNO) and near its basis limit, on B3LYP-D4's structures and vibrations of the lowest forms that a learned potential proposed, at 25 °C. Any CCSD(T) has ωB97M-V's outer waters. All methods share their arrangements, which scatter by about 6 kJ/mol a solute, so small differences between members may be chance. Against 553 binding constants that were measured, or follow from measured constants, ωB97M-V's values with 12 outer waters were 2.5 powers of ten off on average (50% of their mean size), with a mean error of +1.8. The other methods' average misses were: PBE0-D3(BJ) 3.3, r²SCAN-D4 2.9, CCSD(T) 2.5 (on 131). Between like-charged cases that differ only in the ion or the ligand, the 2741 changes were off by 67% of their measured mean size, and 92% of the 1754 of a power of ten or more had the right sign. Within one oxidation state, the 2708 changes were off by 67% of their measured mean size, and 92% of the 1736 of a power of ten or more had the right sign. The check of ωB97M-V, whose marks were 2 powers of ten, 50% and 85%, was missed.", {"for": ["Ti"], "about": "The local approximation can err more for a metal's oxo ions than for other species. On seven such reactions it was within 0.04 eV of canonical CCSD(T) for four, and off by 1.0, 2.2 and 2.3 powers of ten for the rest, the last being for HMnO₄'s pKa with no outer waters, which it puts at −2.0 against the canonical −4.3 (about 50% off)."}], "members": [{"member": "Ti", "note": "[TiF₃(H₂O)₃]⁺ + F⁻ ⇌ [TiF₄(H₂O)₂] + H₂O.", "ωB97M-V": 7.2, "PBE0-D3(BJ)": 6.4, "r²SCAN-D4": 6.1, "CCSD(T)": 8.7}, {"member": "Zr", "note": "[ZrF₃(H₂O)₅]⁺ + F⁻ ⇌ [ZrF₄(H₂O)₄] + H₂O.", "ωB97M-V": 6.8, "PBE0-D3(BJ)": 7.4, "r²SCAN-D4": 7.4, "CCSD(T)": 8.6}, {"member": "Sn", "note": "[SnF₃(H₂O)₃]⁺ + F⁻ ⇌ [SnF₄(H₂O)₂] + H₂O.", "ωB97M-V": 5.1, "PBE0-D3(BJ)": 5.0, "r²SCAN-D4": 4.6, "CCSD(T)": 6.8}, {"member": "Ce", "note": "[CeF₃(H₂O)₅]⁺ + F⁻ ⇌ [CeF₄(H₂O)₄] + H₂O.", "ωB97M-V": 4.6, "PBE0-D3(BJ)": 4.6, "r²SCAN-D4": 4.5}, {"member": "Hf", "note": "[HfF₃(H₂O)₅]⁺ + F⁻ ⇌ [HfF₄(H₂O)₄] + H₂O. Its record lists a doubt.", "ωB97M-V": 3.8, "PBE0-D3(BJ)": 3.3, "r²SCAN-D4": 3.5, "CCSD(T)": 5.6}], "agreement": {"margin": 0.5, "all methods": {"on_each_member's_sign": {"agree": 5, "disagree": 0}, "on_each_pair's_order": {"agree": 8, "disagree": 0, "too_close_to_tell": 2}}, "PBE0-D3(BJ) against ωB97M-V": {"on_each_member's_sign": {"agree": 5, "disagree": 0}, "on_each_pair's_order": {"agree": 8, "disagree": 0, "too_close_to_tell": 2}, "mean_difference": -0.16, "mean_absolute_difference_as_percent_of_the_mean_size": 7.3, "mean_absolute_difference_in_changes_between_members_as_percent_of_their_mean_size": 36.7}, "r²SCAN-D4 against ωB97M-V": {"on_each_member's_sign": {"agree": 5, "disagree": 0}, "on_each_pair's_order": {"agree": 8, "disagree": 0, "too_close_to_tell": 2}, "mean_difference": -0.28, "mean_absolute_difference_as_percent_of_the_mean_size": 9.5, "mean_absolute_difference_in_changes_between_members_as_percent_of_their_mean_size": 42.2}, "CCSD(T) against ωB97M-V": {"on_each_member's_sign": {"agree": 4, "disagree": 0}, "on_each_pair's_order": {"agree": 5, "disagree": 0, "too_close_to_tell": 1}, "mean_difference": 1.7, "mean_absolute_difference_as_percent_of_the_mean_size": 29.7, "mean_absolute_difference_in_changes_between_members_as_percent_of_their_mean_size": 8.4}}}, {"quantity": "log₁₀ K of binding, with no outer waters", "methods_and_checks": ["Single points in def2-TZVPD and SMD water, with any CCSD(T) in a local approximation (DLPNO) and near its basis limit, on B3LYP-D4's structures and vibrations of the lowest forms that a learned potential proposed, at 25 °C. Each species' form was chosen by ωB97M-V, allowing for outer waters, and so needn't be its lowest without them, or in another method. Against 553 binding constants that were measured, or follow from measured constants, ωB97M-V's values with no outer waters were 9.3 powers of ten off on average (185% of their mean size), with a mean error of +9.3. The other methods' average misses were: PBE0-D3(BJ) 10.0, r²SCAN-D4 10.1, LC-ωPBE-D3(BJ) 10.4, CCSD(T) 9.1 (on 188). Between like-charged cases that differ only in the ion or the ligand, the 2741 changes were off by 121% of their measured mean size, and 93% of the 1754 of a power of ten or more had the right sign. Within one oxidation state, the 2708 changes were off by 120% of their measured mean size, and 93% of the 1736 of a power of ten or more had the right sign. The check of ωB97M-V, whose marks were 2 powers of ten, 50% and 85%, was missed.", {"for": ["Ti"], "about": "The local approximation can err more for a metal's oxo ions than for other species. On seven such reactions it was within 0.04 eV of canonical CCSD(T) for four, and off by 1.0, 2.2 and 2.3 powers of ten for the rest, the last being for HMnO₄'s pKa with no outer waters, which it puts at −2.0 against the canonical −4.3 (about 50% off)."}], "members": [{"member": "Ti", "note": "[TiF₃(H₂O)₃]⁺ + F⁻ ⇌ [TiF₄(H₂O)₂] + H₂O.", "ωB97M-V": 25.9, "PBE0-D3(BJ)": 26.1, "r²SCAN-D4": 27.3, "LC-ωPBE-D3(BJ)": 25.2, "CCSD(T)": 27.4}, {"member": "Zr", "note": "[ZrF₃(H₂O)₅]⁺ + F⁻ ⇌ [ZrF₄(H₂O)₄] + H₂O.", "ωB97M-V": 21.8, "PBE0-D3(BJ)": 21.7, "r²SCAN-D4": 22.8, "LC-ωPBE-D3(BJ)": 20.9, "CCSD(T)": 23.7}, {"member": "Sn", "note": "[SnF₃(H₂O)₃]⁺ + F⁻ ⇌ [SnF₄(H₂O)₂] + H₂O.", "ωB97M-V": 24.4, "PBE0-D3(BJ)": 24.5, "r²SCAN-D4": 25.5, "LC-ωPBE-D3(BJ)": 23.8, "CCSD(T)": 26.2}, {"member": "Ce", "note": "[CeF₃(H₂O)₅]⁺ + F⁻ ⇌ [CeF₄(H₂O)₄] + H₂O.", "ωB97M-V": 18.2, "PBE0-D3(BJ)": 18.3, "r²SCAN-D4": 19.5, "LC-ωPBE-D3(BJ)": 17.6}, {"member": "Hf", "note": "[HfF₃(H₂O)₅]⁺ + F⁻ ⇌ [HfF₄(H₂O)₄] + H₂O. Its record lists a doubt.", "ωB97M-V": 19.4, "PBE0-D3(BJ)": 19.4, "r²SCAN-D4": 20.5, "LC-ωPBE-D3(BJ)": 18.6, "CCSD(T)": 21.2}], "agreement": {"margin": 0.5, "all methods": {"on_each_member's_sign": {"agree": 5, "disagree": 0}, "on_each_pair's_order": {"agree": 10, "disagree": 0}}, "PBE0-D3(BJ) against ωB97M-V": {"on_each_member's_sign": {"agree": 5, "disagree": 0}, "on_each_pair's_order": {"agree": 10, "disagree": 0}, "mean_difference": 0.06, "mean_absolute_difference_as_percent_of_the_mean_size": 0.5, "mean_absolute_difference_in_changes_between_members_as_percent_of_their_mean_size": 3.4}, "r²SCAN-D4 against ωB97M-V": {"on_each_member's_sign": {"agree": 5, "disagree": 0}, "on_each_pair's_order": {"agree": 10, "disagree": 0}, "mean_difference": 1.18, "mean_absolute_difference_as_percent_of_the_mean_size": 5.4, "mean_absolute_difference_in_changes_between_members_as_percent_of_their_mean_size": 4.9}, "LC-ωPBE-D3(BJ) against ωB97M-V": {"on_each_member's_sign": {"agree": 5, "disagree": 0}, "on_each_pair's_order": {"agree": 10, "disagree": 0}, "mean_difference": -0.72, "mean_absolute_difference_as_percent_of_the_mean_size": 3.3, "mean_absolute_difference_in_changes_between_members_as_percent_of_their_mean_size": 3.9}, "CCSD(T) against ωB97M-V": {"on_each_member's_sign": {"agree": 4, "disagree": 0}, "on_each_pair's_order": {"agree": 6, "disagree": 0}, "mean_difference": 1.75, "mean_absolute_difference_as_percent_of_the_mean_size": 7.7, "mean_absolute_difference_in_changes_between_members_as_percent_of_their_mean_size": 5.4}}}, {"quantity": "the product's shortest bond from the centre to that ligand, in Å", "methods_and_checks": ["B3LYP-D4 in C-PCM water, with no outer waters. Each species' form was chosen by ωB97M-V, allowing for outer waters, and so needn't be its lowest without them, or in another method."], "members": [{"member": "Ti", "note": "In [TiF₄(H₂O)₂].", "B3LYP-D4": 1.796}, {"member": "Zr", "note": "In [ZrF₄(H₂O)₄].", "B3LYP-D4": 2.008}, {"member": "Sn", "note": "In [SnF₄(H₂O)₂].", "B3LYP-D4": 1.97}, {"member": "Ce", "note": "In [CeF₄(H₂O)₄].", "B3LYP-D4": 2.135}, {"member": "Hf", "note": "In [HfF₄(H₂O)₄].", "B3LYP-D4": 2.015}]}]}